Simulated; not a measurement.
{"formula": "Ag4SbTe4", "space_group": "C2/m", "property": "electric field gradients and quadrupole couplings", "method": {"name": "r²SCAN+rVV10", "program": "dft", "known_error": "In our tests on 74 crystals, 83 quadrupole couplings of various elements lay typically 10% from the measured ones, and within 25% four times in five, though small ones can be far off."}, "notes": ["The gradients are for atoms at rest. Vzz is the tensor's principal value of largest size. A coupling is the size of eQVzz/h, for the isotope's tabulated quadrupole moment Q (Stone, IAEA, INDC(NDS)-0833, 2021). A site's number counts its element's sites in the structure's order.", "Spin–orbit coupling is left out, which can move the gradients at and beside Sb and Te. In our tests it moved some heavy elements' by next to nothing, and Bi's in Bi₂Se₃ by over half."], "structure": {"cell": {"a": 13.77, "b": 4.249, "c": 11.224, "beta": 131.72}, "sites": [["Ag", "4i", 0.1566, 0, 0.784], ["Ag", "4i", 0.3202, 0, 0.6069], ["Sb", "2a", 0, 0, 0], ["Te", "4i", 0.2856, 0, 0.3293], ["Te", "4i", 0.4203, 0, 0.1169]], "relaxed_in": "r²SCAN+rVV10", "starting_structure": "a calculated one from the Alexandria database"}, "values": {"sites": {"Ag1": {"Vzz_1e21_V_per_m2": 3.52, "asymmetry": 0.23}, "Ag2": {"Vzz_1e21_V_per_m2": -4.28, "asymmetry": 0.15}, "Sb": {"Vzz_1e21_V_per_m2": 2.66, "asymmetry": 0.73, "Vzz_axis": "towards a neighbouring Te", "isotope": "121Sb", "quadrupole_coupling_size_MHz": 35.0, "highest_NQR_line_MHz": 9.67}, "Te1": {"Vzz_1e21_V_per_m2": -7.65, "asymmetry": 0.11}, "Te2": {"Vzz_1e21_V_per_m2": -26.0, "asymmetry": 0.02}}}, "ground_state": {"method": "r²SCAN+rVV10", "program": "dft", "energy_above_hull_meV_per_atom": 79, "magnetic_order": "none"}, "notes_on_the_results": {"notes": ["By Löwdin's projections, Sb's p orbital along the axis of Vzz holds 0.91 electrons, and the two across it 0.92 each on average. These counts move charge from anions to cations, so they compare only between sites with like neighbours, and to about 0.03 electron. In our tests an imbalance of under 0.2 electron followed the gradient poorly.", "At Ag1, Ag2, Te1 and Te2, a coarser mesh of k-points may change the gradient by up to a quarter, or by 0.04 × 10²¹ V/m² where it is small."]}, "run_times": {"this_property": ["r²SCAN+rVV10 single point with electric field gradients, 2 runs (9 atoms): 35 s (810 k-points) and 65 s (1,728 k-points) on 16 vCPUs (Intel Xeon).", "r²SCAN+rVV10 single point (9 atoms, 400 k-points): 33 s on 16 vCPUs (Intel Xeon).", "Together these used 35 vCPU-minutes."]}}